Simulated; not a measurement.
{"material": "amorphous Ge₃₅Sb₁₃Se₅₂", "family": "infrared chalcogenide glasses", "design": {"base": "Se", "second": "Ge", "second_percent": 35, "third": "Sb", "third_percent": 13, "fourth": null, "fourth_percent": 0}, "nominal_atomic_percent": {"Ge": 35.0, "Sb": 13.0, "Se": 52.0}, "method": "One cell of this glass, which learned potentials quenched from the melt and DFT then relaxed. One cell's values scatter about the glass's. The melts were cooled under a load, which was chosen to bring six trial glasses near their measured densities. So fast a quench leaves more disorder than a real glass has, and the composition may really crystallise or unmix. VASP then calculated the cells in r²SCAN+rVV10 at one k-point, without spin. A cell counts as relaxed if no force is over 0.15 eV/Å. A learned potential proposes how the ions follow a strain or a field, and directions in which it slides are pinned. That can leave one cell's modulus a fifth too high. The moduli are Voigt's averages, an upper bound. Neighbours are counted within 0.4 Å of the sum of their covalent radii but not across four-membered rings, and their means are over the atoms. The mean bond length averages each kind of bond's median. The formation energy is from the elements' crystals and molecules, whose runs had their own cutoff and k-meshes, with no correction. The electrons' responses are plain r²SCAN's. The spectrum is of independent electrons on a finer mesh, with the empty bands raised by HSE06's shift. Tauc's line is fitted where α is 100,000 to 400,000 per cm. The index is at 1550 nm, from that spectrum alone. The index leaves out the defects' absorption, below the Tauc gap or under 0.25 eV in r²SCAN. A nearly gapless cell's index can be a fifth from the others'.", "check_against_measurements": {"summary": "Against measurements on chalcogenide films and glasses, this method's mean error, and its root-mean-square error in a change, were: density 3% low and 4% (32 cases, and 1 with no value); Young's modulus 14% low and 20% (32 cases); index 7% high and 11% (18 cases); dielectric constant κ 4% high and 24% (8 cases, and 2 with no value); Tauc gap 22% low and 29% (27 cases). Over amorphous materials of all sorts, they were 1% high and 2% for 50 bond lengths, and 1% high and 13% for 53 coordination numbers. Between like materials the Tauc gap did no better than predicting no change. There were too few cases to judge dielectric constant κ. No formation energy or thermal conductivity was compared.", "properties": {"density": {"bar": "met", "least_change_taken_as_resolved": "10%"}, "Young's modulus": {"bar": "missed, with an error in a change of 20%, against a bar of 13% and 44% for predicting no change", "least_change_taken_as_resolved": "22%"}, "refractive index": {"bar": "missed, with an error in a change of 11%, against a bar of 3.5% and 22% for predicting no change", "least_change_taken_as_resolved": "13%"}, "mean bond length": {"bar": "missed, with an error in a change of 2.7% among films, against a bar of 2% and 22% for predicting no change", "least_change_taken_as_resolved": "4%"}, "mean coordination number": {"bar": "missed, with an error in a change of 13% (15% among films), against a bar of 10% and 69% for predicting no change", "least_change_taken_as_resolved": "17%"}}, "failed": {"Tauc gap, between like materials": "an error in a change of 29%, against a bar of 9% and 24% for predicting no change"}}, "atoms_in_the_cell": {"Ge": 34, "Sb": 12, "Se": 50}, "density_g_per_cm3": 4.859, "youngs_modulus_gpa": 25.618, "mean_coordination": 2.917, "mean_bond_length_angstrom": 2.522, "formation_energy_ev_per_atom": -0.122, "static_dielectric_constant": 20.564, "refractive_index": 3.44, "tauc_gap_ev": 0.941, "bulk_modulus_gpa": 18.968, "shear_modulus_gpa": 10.047, "electronic_dielectric_constant": 10.811, "hse06_gap_between_levels_at_gamma_ev": 0.997, "failures": [], "structure_from_the_learned_potential": {"cubic_cell_side_angstrom": 13.875, "positions_angstrom": {"Ge": [[12.168, 5.186, 6.506], [9.718, 4.432, 7.437], [4.884, 8.145, 1.088], [12.635, 7.359, 5.316], [1.236, 0.612, 4.494], [6.543, 11.724, 1.971], [9.248, 10.821, 12.878], [4.187, 1.775, 6.44], [5.178, 5.906, 13.271], [2.403, 7.561, 7.634], [3.285, 9.987, 8.043], [12.91, 8.596, 9.107], [2.999, 11.519, 11.585], [4.563, 10.596, 4.627], [0.281, 5.509, 9.452], [7.675, 4.394, 2.503], [0.067, 6.785, 3.218], [3.761, 4.48, 8.645], [5.259, 13.859, 12.927], [4.138, 13.341, 8.835], [7.142, 2.864, 8.204], [3.743, 6.776, 5.119], [7.938, 8.363, 10.095], [12.639, 7.914, 1.424], [9.064, 6.436, 4.209], [12.222, 12.995, 11.748], [11.252, 1.899, 5.241], [11.625, 11.056, 0.145], [10.605, 12.228, 4.996], [7.004, 7.849, 3.792], [10.375, 8.482, 5.058], [5.358, 10.809, 11.058], [0.561, 2.791, 3.433], [5.947, 5.498, 10.825]], "Sb": [[1.157, 13.418, 0.672], [8.18, 1.041, 3.011], [10.836, 6.76, 12.595], [12.325, 2.825, 10.263], [11.131, 11.29, 8.055], [5.724, 8.651, 5.938], [0.512, 13.643, 6.947], [1.66, 5.237, 1.571], [1.384, 10.652, 13.599], [6.181, 2.512, 13.72], [3.151, 9.973, 2.362], [8.729, 3.14, 11.548]], "Se": [[3.928, 3.761, 13.542], [3.093, 11.634, 6.253], [5.863, 2.32, 2.409], [2.496, 1.426, 8.102], [12.363, 3.828, 4.244], [13.376, 7.315, 13.096], [5.577, 10.559, 8.709], [8.296, 6.188, 6.509], [6.422, 8.925, 12.048], [0.585, 4.671, 7.259], [9.948, 12.683, 11.303], [3.596, 0.739, 4.4], [10.302, 7.531, 1.174], [13.134, 10.737, 11.968], [6.707, 12.763, 11.35], [5.02, 6.634, 8.943], [5.489, 3.143, 10.165], [9.288, 12.747, 6.877], [0.176, 8.619, 6.849], [11.168, 0.187, 3.555], [6.273, 12.266, 4.228], [9.772, 10.438, 3.732], [2.48, 4.145, 3.765], [13.6, 0.497, 10.48], [4.845, 4.036, 6.418], [12.946, 10.231, 1.916], [4.518, 12.192, 0.744], [3.197, 0.056, 11.644], [0.189, 3.129, 1.09], [12.331, 13.516, 0.261], [6.065, 0.615, 7.355], [1.838, 11.334, 9.482], [0.879, 12.593, 3.113], [7.092, 9.319, 1.71], [8.327, 5.718, 10.342], [8.198, 13.12, 1.027], [1.424, 7.549, 9.955], [9.118, 2.719, 5.656], [10.128, 8.977, 7.471], [7.46, 5.355, 0.176], [0.692, 3.903, 11.106], [9.075, 1.7, 9.509], [11.902, 6.299, 9.382], [5.166, 6.423, 2.89], [12.267, 1.256, 7.269], [9.454, 2.794, 1.669], [1.9, 8.311, 3.962], [10.149, 9.008, 11.277], [12.678, 11.454, 5.876], [11.146, 3.116, 12.527]]}}, "structure_relaxed_by_dft": {"cubic_cell_side_angstrom": 13.912, "positions_angstrom": {"Ge": [[12.147, 5.337, 6.617], [9.644, 4.505, 7.444], [5.382, 7.867, 0.756], [12.651, 7.436, 5.287], [1.171, 0.432, 4.542], [6.751, 11.771, 2.261], [9.241, 10.966, 13.0], [4.189, 1.789, 6.323], [4.926, 5.642, 13.255], [2.808, 7.608, 7.649], [3.396, 10.121, 8.197], [13.348, 8.775, 8.904], [3.084, 11.391, 11.875], [4.162, 11.224, 4.421], [0.326, 5.579, 9.333], [7.674, 4.446, 2.528], [13.822, 6.664, 3.08], [3.837, 4.603, 8.288], [5.242, 13.81, 13.26], [4.244, 13.358, 8.759], [7.14, 2.896, 8.164], [3.474, 6.924, 4.8], [7.921, 8.393, 10.118], [12.499, 7.719, 1.259], [9.003, 6.62, 4.25], [12.188, 13.111, 11.841], [11.298, 1.994, 5.337], [11.677, 11.02, 13.887], [10.716, 12.35, 5.156], [6.892, 8.04, 3.863], [10.374, 8.651, 5.122], [5.43, 10.889, 11.181], [0.502, 2.602, 3.433], [5.82, 5.506, 10.788]], "Sb": [[1.234, 13.053, 0.885], [8.304, 1.046, 3.153], [10.833, 6.741, 12.355], [12.23, 2.909, 10.236], [11.173, 11.333, 8.241], [5.152, 8.98, 5.641], [0.561, 13.754, 7.112], [1.425, 5.029, 1.466], [1.496, 10.279, 13.782], [6.324, 2.366, 0.024], [3.528, 9.605, 1.802], [8.571, 3.163, 11.588]], "Se": [[4.001, 3.356, 13.453], [3.197, 12.06, 6.717], [5.964, 2.383, 2.621], [2.531, 1.571, 8.03], [12.457, 3.83, 4.312], [13.331, 7.287, 12.961], [5.671, 10.751, 8.809], [8.246, 6.281, 6.545], [6.363, 8.909, 12.064], [0.542, 4.666, 7.171], [9.859, 12.984, 11.583], [3.554, 0.629, 4.347], [10.201, 7.187, 0.951], [13.099, 10.927, 11.836], [6.687, 12.873, 11.534], [5.198, 6.699, 8.756], [5.372, 3.192, 10.026], [9.357, 12.823, 7.02], [0.434, 8.614, 6.606], [11.266, 0.26, 3.685], [6.481, 12.352, 4.493], [9.857, 10.634, 3.824], [2.451, 3.946, 3.592], [13.566, 0.665, 10.652], [4.959, 4.009, 6.118], [12.808, 10.022, 1.805], [4.668, 12.178, 1.078], [3.12, 13.805, 12.093], [0.004, 2.877, 1.101], [12.449, 13.386, 0.38], [6.084, 0.637, 7.269], [1.871, 11.144, 9.825], [0.754, 12.325, 3.355], [7.32, 9.44, 1.818], [8.237, 5.73, 10.378], [8.344, 13.143, 1.177], [1.586, 7.525, 9.925], [9.127, 2.814, 5.628], [10.167, 9.039, 7.553], [7.268, 5.198, 0.084], [0.577, 3.994, 11.045], [8.98, 1.729, 9.54], [12.062, 6.552, 9.129], [5.212, 6.448, 2.905], [12.277, 1.347, 7.366], [9.455, 2.829, 1.691], [1.789, 8.262, 3.391], [10.08, 9.122, 11.263], [12.743, 11.508, 6.1], [10.999, 3.241, 12.52]]}}, "run_times": ["melt and quench on a learned NEP in LAMMPS, and an anneal on PET-MAD-S 1.6, 6 runs (96 to 104 atoms): 746 to 789 s each on 4 vCPUs (Intel Xeon).", "r²SCAN+rVV10 relaxation in VASP, 6 runs (96 to 104 atoms): 396 to 1,224 s each on 16 vCPUs (AMD EPYC, Intel Xeon).", "r²SCAN response to a field in VASP, 4 runs (96 to 104 atoms): 1,683 to 3,774 s each on 16 vCPUs (AMD EPYC, Intel Xeon).", "r²SCAN+rVV10 force constants in VASP, 4 runs (96 to 104 atoms): 592 to 822 s each on 16 vCPUs (AMD EPYC, Intel Xeon).", "r²SCAN+rVV10 elastic constants in VASP, 6 runs (96 to 104 atoms): 648 to 1,102 s each on 16 vCPUs (AMD EPYC, Intel Xeon).", "HSE06 levels in VASP, 4 runs (96 to 104 atoms): 113 to 260 s each on 16 vCPUs (AMD EPYC, Intel Xeon).", "r²SCAN optical spectrum in VASP, 4 runs (96 to 104 atoms): 473 to 712 s each on 16 vCPUs (AMD EPYC, Intel Xeon)."]}